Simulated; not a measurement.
{"title": "PH₂* + H* → PH* + H₂(g), at a threefold atom at the trench's edge and the dimer atom that it bears (Ga–PH₂ and As–H) on GaAs(001)-β2(2×4)", "sort": "elimination from an adsorbed fragment", "process": "epitaxy on GaAs from the vapour, or its doping, pretreatment or contamination", "equation": "PH₂* + H* → PH* + H₂(g)", "surface": "GaAs(001)-β2(2×4): two As dimers on top and one in a trench. It is clean but for the reacting site. The site is a threefold atom at the trench's edge and the dimer atom that it bears (Ga and As), of which the first bears PH₂ and the second H. In the equation, * marks a group on the surface.", "series": [{"series": "elimination from an adsorbed fragment, as the reaction changes (crystal: GaAs; face: (001)-β2(2×4); cover of the other sites: none; site: a threefold atom at the trench's edge and the dimer atom that it bears)", "what_changes": "the reaction", "here": "PH₂* + H* → PH* + H₂(g), at a threefold atom at the trench's edge and the dimer atom that it bears (Ga–PH₂ and As–H)"}], "method": {"slab": "The slab has 7 atomic layers, and was built at the bulk's r²SCAN+rVV10 lattice constants. Its lowest two layers are held, as is the underside's ending of H on three dangling bonds in four. The top's reconstruction and cover were chosen, and weren't tested against others. For this record DFT relaxed all but the 56 held atoms of the slab's 128 (Ga₄₄As₅₆PH₂₇), in a periodic cell of 15.97 by 15.97 Å at 90° (2.55 nm²) that is 25 Å high.", "dft": "Plane-wave PAW DFT in our DFT code, with a cutoff of 510 eV (around which the plane waves fade out), the single k-point (0.25, 0.25), Gaussian smearing of 0.02 eV and a dipole correction. Each gas is one molecule in a box, at the same cutoff. Structures were converged on r²SCAN+rVV10's own forces, to 0.03 eV/Å unless a doubt says otherwise, by our optimiser, in which a learned potential only chooses the next point. Each energy is then a single point with a search for lower electronic states, magnetic ones included. The values in HSE06-D3(BJ), rev-vdW-DF2 and RPBE are such single points on r²SCAN+rVV10's structures, and not those methods' own minima or saddles. RPBE has no dispersion term, so can put a state that dispersion binds, as it does a large adsorbed molecule, far too high.", "search": "Paths were searched with the potential PET-MAD (PET-MAD-S 1.6, learned from r²SCAN without spin), with D3(BJ) added. From 4 choices of reacting atoms it relaxed 96 poses with the bonds half made, tried to climb from 6 of them to saddles, and drove the bonds from 10 other starts, and found 7 paths, repeats included. The choices were of these sorts: the group's H leaves with the other site's H; the group's H leaves with the other site's H, and its P atom bonds to that site. 3 of the lowest paths were then tried in DFT. The record gives one that runs downhill from the gas if there is one, and otherwise the lowest, preferring those without side reactions. Each saddle has a negative curvature in DFT, and was followed down on both sides. A lower path, or another reaction altogether, may exist.", "zero_point_terms": "They are harmonic, from the vibrations of 8 atoms at and around the reacting bonds, with all the others held. Each is for r²SCAN+rVV10's own states, and needn't suit a method whose value is between others. ", "warnings": "The optimiser's points go through the program's interface for dynamics, which can warn of a trajectory's energy whenever the search jumps to an unrelated structure. A real change of electronic state at a given structure shows against its single point, and is then listed as a doubt."}, "known_errors": ["This sort of step hasn't been checked against measurements. Where 17 of our saddles' energies from the gas were set against experiments, mostly for small molecules on silicon and metals, r²SCAN+rVV10 was off by 0.38 eV on average (70% of their mean size), and too low in 16. On the same structures the error was 0.30 eV (55%) in rev-vdW-DF2, 0.28 eV (51%) in RPBE.", "In 94 random steps of this kind, a second search with two to four times the tries found a path more than 0.1 eV lower, or one with no barrier, in 6, where barriers averaged 1.0 eV. Six slower ones hadn't ended, and neither search can find a mechanism that wasn't among its routes.", "On our structures, mostly of non-metals, VASP's single points repeated 133 of r²SCAN+rVV10's barriers to 0.008 eV on average (1% of their mean size), and 159 reaction energies to 0.012 eV (1%). A finer k-mesh moved such values by under 0.01 eV on average (under 1%), and by 0.17 eV at most.", "Energies are electronic ones, extrapolated to no smearing, with no zero-point, thermal or entropy terms and no spin–orbit coupling. They hold for this slab and coverage, and the slab's size wasn't varied for this case."], "doubts": ["Some of these results are doubtful; see the notes after them."], "reacting_bonds": {"site_and_mechanism": "the group's H leaves with the other site's H", "bonds_to_form": ["H128–H125"], "bonds_to_break": ["P126–H128", "As4–H125"]}, "outcome": "One saddle was found on the path.", "values": [{"quantity": "barrier", "definition": "The energy of the saddle less that of the surface before the step.", "eV": {"r²SCAN+rVV10": 2.17, "HSE06-D3(BJ)": 2.38, "rev-vdW-DF2": 1.86, "RPBE": 1.98}, "agreement": "The slab's 3 methods with dispersion span 0.52 eV, or 24% of r²SCAN+rVV10's value.", "zero_point_term_to_add_eV": {"r²SCAN+rVV10": -0.09}}, {"quantity": "reverse barrier", "definition": "The energy of the saddle less that of the path's end.", "eV": {"r²SCAN+rVV10": 0.68, "HSE06-D3(BJ)": 0.81, "rev-vdW-DF2": 0.68, "RPBE": 0.73}, "agreement": "The slab's 3 methods with dispersion span 0.13 eV, or 19% of r²SCAN+rVV10's value.", "zero_point_term_to_add_eV": {"r²SCAN+rVV10": 0.03}}, {"quantity": "reaction energy", "definition": "The energy of the products apart less that of the surface before the step. It's negative where the step releases energy. The surface after was relaxed from this path's end, and may not be in its lowest form.", "eV": {"r²SCAN+rVV10": 1.56, "HSE06-D3(BJ)": 1.67, "rev-vdW-DF2": 1.24, "RPBE": 1.23}, "agreement": "The slab's 3 methods with dispersion agree on the sign, and span 0.43 eV, or 28% of r²SCAN+rVV10's value. RPBE, without dispersion, has the same sign as r²SCAN+rVV10.", "zero_point_term_to_add_eV": {"r²SCAN+rVV10": -0.17}}, {"quantity": "reaction energy to the lowest product found", "definition": "The same equation's energy, to the lowest product of a separate search over sites and conformers, which a learned potential proposed and DFT relaxed. No path to that product was calculated. This case's series take this value. Its route or site, before it relaxed: the group's H leaves with the other site's H, and its P atom bonds to that site. In it As4 is bonded to P126, As6 and Ga13; P126 is bonded to H128, Ga14 and As4.", "eV": {"r²SCAN+rVV10": 0.84, "HSE06-D3(BJ)": 0.97, "rev-vdW-DF2": 0.62, "RPBE": 0.45}, "agreement": "The slab's 3 methods with dispersion agree on the sign, and span 0.35 eV, or 42% of r²SCAN+rVV10's value. RPBE, without dispersion, has the same sign as r²SCAN+rVV10."}, {"quantity": "reaction energy before anything leaves", "definition": "The energy of the path's end less that of the surface before the step.", "eV": {"r²SCAN+rVV10": 1.49, "HSE06-D3(BJ)": 1.57, "rev-vdW-DF2": 1.17, "RPBE": 1.25}, "agreement": "The slab's 3 methods with dispersion agree on the sign, and span 0.40 eV, or 27% of r²SCAN+rVV10's value. RPBE, without dispersion, has the same sign as r²SCAN+rVV10.", "zero_point_term_to_add_eV": {"r²SCAN+rVV10": -0.11}}, {"quantity": "desorption energy of what leaves", "definition": "The energy of the products apart less that of the path's end. It includes the surface's relaxation afterwards, and no barrier to it was searched for.", "eV": {"r²SCAN+rVV10": 0.07, "HSE06-D3(BJ)": 0.1, "rev-vdW-DF2": 0.06, "RPBE": -0.03}, "agreement": "The slab's 3 methods with dispersion agree on the sign, and span 0.04 eV.", "zero_point_term_to_add_eV": {"r²SCAN+rVV10": -0.05}}], "rate_constants": {"about": "log₁₀ of rates in s⁻¹ over one saddle at one site, by harmonic transition-state theory. Each takes its method's energies, and r²SCAN+rVV10's quantum vibrations of the atoms that the zero-point terms cover, with those under 50 cm⁻¹ raised to that. The spread is that of the methods with dispersion. It isn't the whole error, since tunnelling, other paths, anharmonic motion and the other atoms' entropy are left out. None is given where a barrier is too low for the theory, or from a molecule that the method binds by under 3kT. They haven't been checked against measurements, and aren't rates of growth or etching.", "tables": [{"of": "From the surface before the step over the saddle.", "rates": [{"celsius": 400, "log10_per_second": {"r²SCAN+rVV10": -3.1, "HSE06-D3(BJ)": -4.7, "rev-vdW-DF2": -0.7, "RPBE": -1.6}, "spread_in_decades": 4.0}, {"celsius": 550, "log10_per_second": {"r²SCAN+rVV10": -0.2, "HSE06-D3(BJ)": -1.5, "rev-vdW-DF2": 1.7, "RPBE": 1.0}, "spread_in_decades": 3.2}, {"celsius": 700, "log10_per_second": {"r²SCAN+rVV10": 1.9, "HSE06-D3(BJ)": 0.8, "rev-vdW-DF2": 3.5, "RPBE": 2.8}, "spread_in_decades": 2.7}]}]}, "states": {"about": "All of these are r²SCAN+rVV10's, unless a key names another method. An atom's number is its place in the cell, and a bonded neighbour is any atom within about 1.3 times the sum of the covalent radii, which at a saddle can be a mere contact. Energies count from the surface before the step, with any arriving gas far away. An imaginary wavenumber is from DFT's curvature along a direction that the optimiser's model gave, so its size is a lower limit. Stiff vibrations are the harmonic ones above 1300 cm⁻¹, of the atoms around the reacting bonds alone. Bader's charges are left out where their basins were doubtful, and on a slab with covalent bonds between like atoms, where their signs can mislead. Löwdin's are on another scale, and are too positive by the electrons that their orbitals miss, as their mean shows. A slab's gap and edges are those of the whole thin slab at its k-points, surface states and underside included, so they aren't the material's own. Those points omit Γ, so they can overstate even the slab's gap, and serve only to compare states. Where a molecule has no bound empty level, its LUMO is a state of its box. The dipole is the whole cell's, and is positive where its positive end is on top.", "in_order": [{"state": "the surface before the step", "is": "a minimum", "energy_eV": 0.0, "lengths_Å": {"H128–H125": 3.83, "P126–H128": 1.42, "As4–H125": 1.51}, "stiff_vibrations_per_cm": [2190, 2355, 2367], "bonded_neighbours_Å": {"As4": "H125 1.51, As6 2.49, Ga13 2.51, Ga14 2.51", "H125": "As4 1.51", "P126": "H128 1.42, H127 1.42, Ga14 2.33", "H128": "P126 1.42"}, "loewdin_charges_e": {"As4": 0.15, "H125": 0.05, "P126": -0.04, "H128": 0.04, "mean of all atoms": 0.03}, "gap_eV": {"r²SCAN+rVV10": 1.55, "HSE06-D3(BJ)": 1.99}, "band_edges_from_the_vacuum_eV": {"r²SCAN+rVV10": {"highest_filled": -5.2, "lowest_empty": -3.64}, "HSE06-D3(BJ)": {"highest_filled": -5.41, "lowest_empty": -3.42}}, "dipole_e_Å": -0.63}, {"state": "the path's start", "is": "a minimum", "energy_eV": 0.0, "lengths_Å": {"H128–H125": 3.81, "P126–H128": 1.42, "As4–H125": 1.51}}, {"state": "the saddle", "is": "a saddle", "energy_eV": 2.17, "lengths_Å": {"H128–H125": 0.82, "P126–H128": 1.99, "As4–H125": 2.33}, "angles_deg": {"P126–H128–H125": 134, "As4–H125–H128": 136}, "imaginary_wavenumber_per_cm": 242, "stiff_vibrations_per_cm": [2342, 3061], "bonded_neighbours_Å": {"As4": "Ga14 2.47, Ga13 2.52, As6 2.49", "H125": "H128 0.82", "P126": "H127 1.43, Ga14 2.37", "H128": "H125 0.82"}, "loewdin_charges_e": {"As4": -0.01, "H125": 0.06, "P126": 0.04, "H128": 0.01, "mean of all atoms": 0.03}, "gap_eV": {"r²SCAN+rVV10": 0.58, "HSE06-D3(BJ)": 0.92}, "dipole_e_Å": -0.82}, {"state": "the path's end", "is": "a minimum", "energy_eV": 1.49, "lengths_Å": {"H128–H125": 0.74, "P126–H128": 3.23, "As4–H125": 4.08}, "stiff_vibrations_per_cm": [2376, 4375], "bonded_neighbours_Å": {"As4": "As6 2.50, Ga14 2.53, Ga13 2.54", "H125": "H128 0.74", "P126": "H127 1.42, As32 2.39, Ga14 2.60", "H128": "H125 0.74"}, "loewdin_charges_e": {"As4": -0.07, "H125": 0.03, "P126": -0.03, "H128": 0.04, "mean of all atoms": 0.03}, "gap_eV": {"r²SCAN+rVV10": 0.98, "HSE06-D3(BJ)": 1.45}, "dipole_e_Å": -0.89, "other_bonds_since_the_reactants": "As32–P126 formed"}, {"state": "the surface after the step", "is": "a minimum", "stiff_vibrations_per_cm": [2379], "bonded_neighbours_Å": {"As4": "As6 2.50, Ga14 2.53, Ga13 2.53", "P126": "H127 1.42, As32 2.39, Ga14 2.60"}, "loewdin_charges_e": {"As4": -0.07, "P126": -0.03, "mean of all atoms": 0.03}, "gap_eV": {"r²SCAN+rVV10": 0.97, "HSE06-D3(BJ)": 1.43}, "band_edges_from_the_vacuum_eV": {"r²SCAN+rVV10": {"highest_filled": -5.33, "lowest_empty": -4.37}, "HSE06-D3(BJ)": {"highest_filled": -5.55, "lowest_empty": -4.12}}, "dipole_e_Å": -0.9, "other_bonds_since_the_reactants": "As32–P126 formed"}, {"state": "the leaving gas", "is": "a molecule of H₂", "lengths_Å": {"H128–H125": 0.74}, "stiff_vibrations_per_cm": [4429], "bonded_neighbours_Å": {"H125": "H128 0.74", "H128": "H125 0.74"}, "loewdin_charges_e": {"H125": 0.04, "H128": 0.04, "mean of all atoms": 0.04}, "homo_lumo_gap_eV": {"r²SCAN+rVV10": 10.91, "HSE06-D3(BJ)": 11.49}}]}, "structures": {"about": "Positions in Å of the reacting groups and the atoms that hold them, with the vacuum along +z. The slab is periodic in its plane, so two bonded atoms may be printed a cell apart. The minima and saddles are r²SCAN+rVV10's.", "the path's start": "As4 8.07 6.83 15.20; As6 8.04 9.28 15.59; Ga13 5.94 6.17 14.03; Ga14 10.19 6.12 14.06; As32 14.06 8.73 12.82; H125 8.05 6.38 16.64; P126 12.19 6.15 15.25; H127 11.86 7.35 15.94; H128 11.69 5.31 16.28", "the saddle": "As4 8.25 6.78 15.36; As6 8.11 9.26 15.58; Ga13 6.13 6.19 14.13; Ga14 10.17 6.28 13.90; As32 13.96 8.63 12.78; H125 10.13 6.58 16.72; P126 12.14 6.89 15.06; H127 11.60 8.20 15.22; H128 10.94 6.56 16.61", "the path's end": "As4 8.41 6.78 15.53; As6 8.18 9.26 15.60; Ga13 6.37 6.22 14.13; Ga14 10.35 6.45 13.95; As32 13.85 8.52 12.62; H125 11.66 4.42 16.25; P126 12.93 6.80 14.00; H127 13.23 7.28 15.30; H128 12.29 4.26 15.88"}, "notes_on_the_results": {"doubts": ["On this path the group's P atom doesn't bond to the site that has lost its H. So the path's reaction energy, and any reverse barrier, are those of a form that lies well above the lowest product."]}, "run_times": ["relaxations with the learned potential PET-MAD and D3(BJ) (128 atoms): 29 s on 8 vCPUs (Intel Xeon).", "search for the step's paths with the learned potential PET-MAD and D3(BJ) (128 atoms): 3,159 s on 16 vCPUs (AMD EPYC).", "r²SCAN+rVV10 relaxation in our DFT code, with the learned potential PET-MAD choosing the steps, 5 runs (126 to 128 atoms): 91 to 149 s each on 16 vCPUs (AMD EPYC, Intel Xeon).", "r²SCAN+rVV10 single point in our DFT code, with a search for lower electronic states, 10 runs (126 to 128 atoms): 205 to 1,176 s each on 16 vCPUs (AMD EPYC, Intel Xeon).", "r²SCAN+rVV10 search for saddles and their ends in our DFT code, with the learned potential PET-MAD choosing the steps (128 atoms): 2,011 s on 16 vCPUs (AMD EPYC).", "r²SCAN+rVV10 relaxation of a molecule in our DFT code, with the learned potential PET-MAD choosing the steps (2 atoms): 21 s on 8 vCPUs (Intel Xeon).", "r²SCAN+rVV10 single point of a molecule in our DFT code, with a search for lower electronic states (2 atoms): 58 s on 8 vCPUs (Intel Xeon).", "rev-vdW-DF2 single point of a molecule in our DFT code, with a search for lower electronic states (2 atoms): 11 s on 8 vCPUs (AMD EPYC 9755).", "RPBE single point of a molecule in our DFT code, with a search for lower electronic states (2 atoms): 16 s on 8 vCPUs (Intel Xeon).", "HSE06-D3(BJ) single point of a molecule in our DFT code, with a search for lower electronic states (2 atoms): 29 s on 8 vCPUs (Intel Xeon).", "rev-vdW-DF2 single point in our DFT code, with a search for lower electronic states, 2 runs (126 to 128 atoms): 156 to 255 s each on 16 vCPUs (AMD EPYC, AMD EPYC 9755).", "RPBE single point in our DFT code, with a search for lower electronic states, 2 runs (126 to 128 atoms): 140 to 258 s each on 16 vCPUs (AMD EPYC, AMD EPYC 9755).", "HSE06-D3(BJ) single point in our DFT code, with a search for lower electronic states, 2 runs (126 to 128 atoms): 37 to 40 s each on one H100.", "rev-vdW-DF2 single points on 3 structures in our DFT code, with a search for lower electronic states (128 atoms): 471 s on 16 vCPUs (AMD EPYC).", "RPBE single points on 3 structures in our DFT code, with a search for lower electronic states (128 atoms): 1,022 s on 16 vCPUs (AMD EPYC 9755).", "HSE06-D3(BJ) single points on 3 structures in our DFT code, with a search for lower electronic states (128 atoms): 167 s on one H100.", "r²SCAN+rVV10 force constants by finite differences in our DFT code, 4 runs (126 to 128 atoms): 1,254 to 4,237 s each on 16 vCPUs (AMD EPYC, Intel Xeon).", "r²SCAN+rVV10 force constants by finite differences in our DFT code (2 atoms): 69 s on 8 vCPUs (Intel Xeon).", "search for the lowest product with the learned potential PET-MAD and D3(BJ) (128 atoms): 228 s on 16 vCPUs (AMD EPYC).", "ωB97M-V single point in our DFT code, with a search for lower electronic states (126 atoms): 109 s on one H100."]}